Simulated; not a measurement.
{"formula": "Li8N2Se", "space_group": "I4_1md", "property": "Seebeck coefficient against doping and temperature", "of": {"carriers": "holes"}, "method": {"name": "Boltzmann equation at a constant relaxation time, on HSE06's bands with spin–orbit coupling, as our own script fitted them to its levels and r²SCAN's", "program": "The DFT code and BoltzTraP2 26.3.1", "known_error": "In our only tests with gaps over 1 eV in r²SCAN, on three oxides and TiCoSb, whose gaps reach 2.2 eV, it fell short of all 14 measured coefficients, typically by a third."}, "notes": ["BoltzTraP2 interpolated the bands from 82 k-points that symmetry leaves distinct, and misses further points near the edges by about 1 meV.", "Each mass is that of one parabolic band with as many holes and the same conductivity or Seebeck coefficient.", "The values without an axis are for grains of all orientations side by side.", "While one sign of carrier conducts, the coefficient depends on how the relaxation time changes with energy, and not on its length. The second set of values has scattering in proportion to the density of states, which in doped crystals missed measurements by more, nearly always falling short, and sometimes had the wrong sign.", "Doping only moves the Fermi level in the static crystal's bands, which is crude at 10²¹ per cm³. Phonon drag and polarons are left out, and whether the crystal can be so doped or so heated isn't calculated.", "The remaining notes are on the crystal's structure and ground state.", "The gap in r²SCAN is typically 20 to 30% too narrow, by our tests."], "caution": "Some of these results are doubtful; see the notes after them.", "values": {"net_doping_per_cm3": [1e+18, 1e+19, 1e+20, 1e+21], "seebeck_coefficient_microvolt_per_K": {"300 K": [734, 536, 344, 176], "600 K": [828, 630, 432, 238], "900 K": [854, 656, 457, 258]}, "seebeck_coefficient_with_scattering_by_density_of_states_microvolt_per_K": {"300 K": [577, 380, 194, 77], "600 K": [758, 560, 365, 201], "900 K": [851, 653, 456, 273]}, "seebeck_coefficient_by_axis_microvolt_per_K": {"a": {"300 K": [741, 544, 351, 183], "600 K": [842, 644, 446, 252], "900 K": [865, 667, 468, 269]}, "c": {"300 K": [724, 527, 336, 166], "600 K": [808, 610, 412, 216], "900 K": [835, 636, 438, 239]}}, "conductivity_over_relaxation_time_1e18_per_ohm_m_s": {"300 K": [0.0071, 0.071, 0.69, 5.8], "600 K": [0.005, 0.05, 0.49, 4.7], "900 K": [0.0042, 0.042, 0.42, 4.1]}, "conductivity_over_relaxation_time_by_axis_1e18_per_ohm_m_s": {"a": {"300 K": [0.0058, 0.058, 0.57, 4.9], "600 K": [0.0045, 0.045, 0.44, 4.3], "900 K": [0.004, 0.04, 0.4, 3.9]}, "c": {"300 K": [0.0097, 0.097, 0.93, 7.8], "600 K": [0.006, 0.06, 0.6, 5.5], "900 K": [0.0047, 0.047, 0.46, 4.4]}}, "fermi_level_below_the_valence_band_top_eV": {"300 K": [-0.14, -0.08, -0.02, 0.05], "600 K": [-0.37, -0.25, -0.13, 0.0], "900 K": [-0.6, -0.43, -0.25, -0.06]}, "conductivity_mass_in_electron_masses": {"300 K": [4.0, 4.0, 4.1, 4.8], "600 K": [5.7, 5.7, 5.7, 6.0], "900 K": [6.6, 6.6, 6.7, 6.9]}, "seebeck_mass_in_electron_masses": {"300 K": [6.4, 6.5, 6.7, 7.8], "600 K": [6.7, 6.7, 6.7, 6.6], "900 K": [5.4, 5.4, 5.4, 5.2]}, "highest_power_factor_over_relaxation_time_1e10_W_per_m_K2_s": {"300 K": 18, "600 K": 26, "900 K": 27}, "doping_at_that_power_factor_per_cm3": {"300 K": 1e+21, "600 K": 1e+21, "900 K": 1e+21}, "seebeck_coefficient_at_that_power_factor_microvolt_per_K": {"300 K": 176, "600 K": 238, "900 K": 258}, "gap_of_these_bands_eV": 2.99}, "structure": {"cell": {"a": 7.02, "c": 9.897}, "sites": [["Li", "4a", 0, 0, 0], ["Li", "4a", 0, 0, 0.4229], ["Li", "8b", 0, 0.1533, 0.1935], ["Li", "16c", 0.1881, 0.2353, 0.5584], ["N", "8b", 0, 0.2685, 0.3841], ["Se", "4a", 0, 0, 0.7349]], "relaxed_in": "r²SCAN", "starting_structure": "a calculated one from the Materials Project"}, "ground_state": {"method": "r²SCAN", "program": "dft", "energy_above_hull_meV_per_atom": 0, "magnetic_order": "none"}, "notes_on_the_results": {"notes": ["The bands are r²SCAN's, corrected by a fit to HSE06's own levels at 42 k-points. Near the edges the fit misses a point that is left out of it by about 3 meV, on average.", "The bands have a gap of 2.99 eV, against a gap of 2.54 eV in r²SCAN with spin–orbit coupling.", "Within 0.3 eV of their top, the valence bands have maxima at Γ (one valley), at Γ (one valley, 0.08 eV lower), at the zone-boundary point k = (0.5, 0.5, 0) (one valley, in one spin–orbit branch, 0.13 eV lower) and at Γ (one valley, 0.14 eV lower). Here k is in the reciprocal axes of the conventional cell. Valleys with a barrier of under 15 meV between them count as one. Where the coupling parts the spins, a valley that is named for a point may lie beside it.", "The highest power factor is sought among the dopings of 10¹⁷ to 10²¹ per cm³ that give the coefficient the carriers' own sign, and leave the Fermi level within 0.5 eV of the gap. At 300, 600 and 900 K it is still rising at one of those limits."]}, "run_times": {"this_property": ["r²SCAN+SOC single point with band energies, 4 runs (22 atoms, 75 k-points): from 10 s (bands at 5 k-points) to 50 s (bands at 108 k-points) on 16 vCPUs (AMD EPYC), summing to 96 s.", "Gaussian-process model of a hybrid's correction to the bands, 3 runs: 1 to 2 s each on 4 vCPUs (AMD EPYC), summing to 5 s.", "HSE06+SOC single point with band energies, 2 runs (22 atoms, 16 k-points, light settings): 2.3 min (bands at 21 k-points) and 2.4 min (bands at 16 k-points) on 16 vCPUs (AMD EPYC).", "BoltzTraP2, band interpolation and Boltzmann transport (22 atoms, 22 bands, 82 irreducible k-points): 9 s on 4 vCPUs (AMD EPYC).", "BoltzTraP2, band interpolation and search for valleys (22 atoms, 22 bands, 82 irreducible k-points): 2 s on 4 vCPUs (AMD EPYC).", "Together these used 1.7 vCPU-hours."]}}